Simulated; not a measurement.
{"formula": "Mg4ZnSe5", "space_group": "R3m", "property": "point defect", "of": {"defect": "Li on Zn's site"}, "method": {"name": "DD-RSH-CAM supercell at one k-point, with the atoms held where r²SCAN+rVV10 left them after a search in PBEsol, and corrected for its size", "program": "VASP 6.6.1, with our DFT code for the band gap and the permittivities, and pydefect 0.10.1 for the correction", "known_error": "Four deep acceptors' levels were 0.4 to 1.2 eV deeper than measured."}, "notes": ["Charges from +1 to −1 were calculated, in a supercell of 70 atoms whose images lie 11.0 Å apart. There, at one mean-value k-point, away from Γ, VASP relaxed nine defect structures with PBEsol, and then, with r²SCAN+rVV10, the best at each charge that the defect held. A relaxation stops, often at its first step in the second functional, once it is predicted to gain under 4 meV more in the first or 8 meV in the second, and that gain is counted. One that runs out of steps may have up to 50 meV left. The size correction (after Kumagai and Oba) uses a static permittivity of 7.0 to 7.3 by axis.", "Only the nearest neighbours are listed, so longer bonds may be left out.", "The remaining notes are on the crystal's structure and ground state.", "The gap in r²SCAN+rVV10 is typically 20 to 30% too narrow, by our tests."], "structure": {"cell": {"a": 4.146, "c": 50.966}, "sites": [["Mg", "3a", 0, 0, 0], ["Mg", "3a", 0, 0, 0.1979], ["Mg", "3a", 0, 0, 0.4011], ["Mg", "3a", 0, 0, 0.5989], ["Zn", "3a", 0, 0, 0.7994], ["Se", "3a", 0, 0, 0.1475], ["Se", "3a", 0, 0, 0.3508], ["Se", "3a", 0, 0, 0.5486], ["Se", "3a", 0, 0, 0.7514], ["Se", "3a", 0, 0, 0.9497]], "relaxed_in": "r²SCAN+rVV10", "starting_structure": "a calculated one from the Alexandria database"}, "values": {"host_band_gap_eV": 4.01, "stable_charges": [0, -1], "further_charges_may_be_stable": true, "transition_levels": [{"charges": "0/-1", "above_valence_band_eV": 1.03, "below_conduction_band_eV": 2.98}]}, "ground_state": {"method": "r²SCAN+rVV10", "program": "our DFT code", "energy_above_hull_meV_per_atom": 30, "magnetic_order": "none"}, "notes_on_the_results": {"notes": ["VASP then ran DD-RSH-CAM on three of the defect's structures and on the perfect cell, with the atoms held. Those are the states that were stable in r²SCAN or might become so, and the hybrid hasn't tested any other charge. The valence-band top is the perfect cell's highest level, moved by r²SCAN's step from its k-point to the true top, and the gap of 4.0 eV is DD-RSH-CAM's by our DFT code. DD-RSH-CAM's share of exact exchange falls from 100% at short range to 22% at long range, which is the inverse of the crystal's electronic permittivity, and is half way between at 0.4 Å.", "As the Fermi level rises through the gap, the defect's charge goes from 0 to −1. (0/−1) lies 1.03 eV above the valence-band top and 2.98 eV below the conduction-band bottom. No positive state was found to be stable in the gap (but no starting structure put a second hole into the first one's distortion).", "Counting from the valence-band top, the study from r²SCAN+rVV10's energies, in HSE06's gap of 3.0 eV, has (0/−1) at 0.85 eV. That puts (0/−1) 2.20 eV below HSE06's conduction-band bottom. That study's energy at a charge of 0 isn't plain r²SCAN's, whose self-interaction tends to spread a carrier. The trapped hole's energy is taken from its orbital, as calculated in the same structure without that carrier.", "At a charge of −1, it has 4 Se at 2.50 to 2.60 Å, where Zn had 4 Se at 2.45 to 2.51 Å. At a charge of 0, with one unpaired electron and 70% of the atoms' spin on one Se, it has 3 Se at 2.44 to 2.50 Å, where Zn had 4 Se at 2.45 to 2.51 Å (of which 1 Se is now 3.29 Å away), and lies 0.3 Å off the site.", "With self-interaction taken out, the study in r²SCAN traps a hole 0.85 eV from the valence-band top, at a charge of 0. Methods can differ by half an eV or more on such a carrier, even on one structure."]}, "run_times": {"this_property": ["Our DFT code, r²SCAN DFPT permittivity and Born charges with their ground state (10 atoms, 100 k-points, further k-points of its own for the field's response): 2.4 min on 4 vCPUs (Intel Xeon Platinum 8488C).", "Our DFT code, RPA@r²SCAN dielectric matrix at one q-point with its ground state (10 atoms, 4 k-points, 1,055 empty bands, 150 eV screening cutoff): 13 s on 16 vCPUs (AMD EPYC).", "Our DFT code, DD-RSH-CAM single point (10 atoms, 49 k-points): 35 s on 16 vCPUs (AMD EPYC).", "Our DFT code, r²SCAN single point, 2 runs (10 atoms): 6 s (49 k-points) and 10 s (196 k-points) on 4 vCPUs (AMD EPYC 9R45).", "Our DFT code, r²SCAN single point with band energies, 3 runs (10 atoms): from 6 s (49 k-points, bands at 3 k-points) to 13 s (49 k-points, bands at 28 k-points) on 4 vCPUs, summing to 28 s.", "Our DFT code, HSE06 single point (10 atoms, 49 k-points): 31 s on 16 vCPUs (Intel Xeon).", "Our DFT code, r²SCAN DFPT Γ-point phonons, permittivity and Born charges with their ground state (10 atoms, 100 k-points, further k-points of its own for the field's response): 3.6 min on 4 vCPUs (Intel Xeon).", "pydefect, finite-size charge corrections, 18 runs: 2 to 4 s each on 4 vCPUs, summing to 48 s.", "Its runs, timed or not, include those on the perfect crystal, and the semilocal search for the defect's structures."]}}